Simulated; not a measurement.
{"formula": "Pb3Mn5V2O16", "space_group": "P-3m1", "property": "relaxed structure and formation energy", "method": {"name": "r²SCAN+U (U = 1.7 eV on Mn and 1 eV on V)", "program": "dft", "known_error": "On oxides and halides with a U in our tests, it missed measured formation enthalpies by 0.03 eV per atom and volumes by 1% on average. Its competing phases and elements may have used any of our builds. Put on one zero, their energies agreed within 0.13 meV per atom in nine of ten, but about one magnetic run in fifty ended in another state."}, "notes": ["A learned potential took the relaxation's first steps, and DFT finished it. No distortion of lower symmetry was looked for, except any that an order of spins or orbitals brings, so the crystal may be unstable against one.", "The values with spin–orbit coupling rest on a further run, with no atom moved and the spins started along c. All the others leave it out. In our tests on four compounds of Pb, formation energies lay 0.12 eV per atom below measured enthalpies on average without the coupling, and 0.03 below with it.", "The hull is built from a list of measured and predicted phases of these elements, in the same method. Most of those were relaxed by a learned potential and then loosely by DFT, which in a few left the potential's cell as it was.", "The energies of the metals with a U, and of O₂, F₂ and Cl₂, each have a shift that is fitted to measured formation enthalpies.", "A label such as Pb1 counts that element's sites, in the structure's order.", "The formation energy is relative to fcc Pb, Mn's fitted energy, V's fitted energy and O₂'s fitted energy.", "Our list of phases has no other structure of this formula, so none was compared.", "In our tests on oxides of divalent Mn or Ni, the gap in r²SCAN with a U was mostly too narrow, by up to 1.8 eV.", "r²SCAN+U can choose the wrong magnetic order, or give one to a crystal that really has none."], "caution": "Some of these results are doubtful; see the notes after them.", "values": {"formation_energy_eV_per_atom": -2.002, "energy_above_hull_meV_per_atom": 0, "band_gap_eV": 0.85, "gap_is_direct": false, "least_direct_gap_eV": 0.96, "density_g_per_cm3": 6.43, "volume_Å3_per_atom": 12.46, "magnetic_order": "ferromagnetic", "kind_of_order_is_decided_in_this_method": false, "net_moment_μB_per_formula_unit": 19.0, "formation_energy_with_spin_orbit_eV_per_atom": -1.962, "band_gap_with_spin_orbit_eV": 0.82, "dimensions_of_bonding": 3, "is_polar": false, "nearest_neighbours_Å": {"V–O": 1.66, "Mn–O": 1.91, "Pb–O": 2.5}, "neighbours": {"Pb1": "6 O at 2.66 Å", "Pb2": "10 O (3 at 2.50, 1 at 2.58 and 6 at 2.93 Å)", "Mn1": "6 O (3 at 2.08 and 3 at 2.19 Å) [MnO₆ octahedron, angles 82 to 94°]", "Mn2": "6 O (2 at 1.91 and 4 at 1.92 Å) [MnO₆ octahedron, angles 83 to 97°]", "V": "4 O (1 at 1.66 and 3 at 1.74 Å) [VO₄ tetrahedron]", "O1": "1 V at 1.66 Å and 1 Pb at 2.58 Å (V–O–Pb 180°)", "O2": "3 Mn at 1.91 Å", "O3": "1 V at 1.74 Å, 1 Mn at 2.19 Å (V–O–Mn 157°) and 3 Pb (1 at 2.66 and 2 at 2.93 Å)", "O4": "3 Mn (2 at 1.92 and 1 at 2.08 Å) and 1 Pb at 2.50 Å"}, "shortest_distances_of_other_pairs_Å": {"Mn–Mn": 2.87, "Pb–Mn": 3.41, "Pb–V": 3.49, "Mn–V": 3.85}, "lowest_mixture_of_other_formulas": [{"formula": "Pb3V2O8", "space_group": "C2", "share_of_atoms": 0.417, "formation_energy_eV_per_atom": -2.009, "structure_is_from": "the Materials Project"}, {"formula": "Mn2O3", "space_group": "Pbca", "share_of_atoms": 0.353, "formation_energy_eV_per_atom": -2.018, "structure_is_from": "the Materials Project"}, {"formula": "PbMn8O16", "space_group": "P1", "share_of_atoms": 0.16, "formation_energy_eV_per_atom": -1.86, "structure_is_from": "the Materials Project"}, {"formula": "Pb2V2O7", "space_group": "P2_1/c", "share_of_atoms": 0.07, "formation_energy_eV_per_atom": -2.102, "structure_is_from": "the Materials Project"}], "energy_above_that_mixture_meV_per_atom": -7}, "measured": ["Measured at an unlisted temperature: a = 5.754 Å and c = 11.475 Å (Henry et al., Solid State Sciences 4, 1023, 2002; COD 1531404). The relaxed volume is 1.5% smaller. In the measured cell, the relaxed fractional coordinates put every atom within 0.04 Å of its measured place.", "Measured: volume 12.65 Å³/atom (diffraction)."], "structure": {"cell": {"a": 5.732, "c": 11.391}, "sites": [["Pb", "1a", 0, 0, 0], ["Pb", "2d", "1/3", "2/3", 0.2354], ["Mn", "2c", 0, 0, 0.3091], ["Mn", "3f", 0.5, 0, 0.5], ["V", "2d", "1/3", "2/3", 0.8628], ["O", "2d", "1/3", "2/3", 0.0088], ["O", "2d", "1/3", "2/3", 0.5844], ["O", "6i", 0.1664, 0.8336, 0.8168], ["O", "6i", 0.1773, 0.8227, 0.4071]], "relaxed_in": "r²SCAN+U (U = 1.7 eV on Mn and 1 eV on V)", "before_relaxation": {"source": "a measured one from the Crystallography Open Database", "space_group": "P-3m1", "cell": {"a": 5.754, "c": 11.475}, "sites": [["Pb", "1a", 0, 0, 0], ["Pb", "2d", "1/3", "2/3", 0.2352], ["Mn", "2c", 0, 0, 0.3114], ["Mn", "3f", 0.5, 0, 0.5], ["V", "2d", "1/3", "2/3", 0.8616], ["O", "2d", "1/3", "2/3", 0.0058], ["O", "2d", "1/3", "2/3", 0.5869], ["O", "6i", 0.1664, 0.8336, 0.8152], ["O", "6i", 0.1785, 0.8215, 0.4045]]}}, "notes_on_the_results": {"notes": ["Through its 6 O, Pb1 shares faces with 2 Mn, edges with 6 Pb, and corners with 6 V. Through its 10 O, Pb2 shares faces with 3 Mn, edges with 3 Pb, 3 Mn and 3 V, and corners with 6 Pb and 1 V. Through its 6 O, Mn1 shares faces with 4 Pb, and corners with 6 Mn (Mn–O–Mn 128°) and 3 V. Through its 6 O, Mn2 shares edges with 2 Pb and 4 Mn, and corners with 4 Mn (Mn–O–Mn 128°). Through its 4 O, V shares edges with 3 Pb, and corners with 4 Pb and 3 Mn.", "The relaxed crystal is itself among the listed phases, one from the Materials Project, and the Materials Project or the COD lists a sample in its space group.", "The magnetic order is undecided, since the lowest states are too close to rank with confidence.", "Occupations of the d shells' natural orbitals, out of 1 for each spin, with U = 1.7 eV on Mn and 1 eV on V: Mn1, majority 0.99 × 3, 0.94 × 2 and minority 0.10 × 2, 0.03 × 3; Mn2, majority 1.00, 0.99 × 2, 0.57, 0.52 and minority 0.30, 0.29, 0.13, 0.10, 0.09; V, majority 0.38, 0.36 × 2, 0.30 × 2 and minority 0.35, 0.33 × 2, 0.28 × 2.", "The band gap is indirect, from A to M. Both edges of the gap belong to the majority spin. The least direct gap within one spin lies at M."]}, "run_times": {"relaxation_and_ground_state": ["The learned potential PET-OMat, first guess at the structure, which DFT may not use (26 atoms): 8 s on 4 vCPUs (AMD EPYC).", "r²SCAN+U single point (26 atoms, 36 k-points, spin-polarised): 23 s on 4 vCPUs (AMD EPYC).", "r²SCAN+U single point, 14 runs (spin-polarised): from 9 s (26 atoms, 75 k-points, light settings) to 67 s (52 atoms, 36 k-points, light settings) on 16 vCPUs (AMD EPYC), summing to 6.4 min.", "r²SCAN+U relaxation, 7 runs (spin-polarised): from 21 s (26 atoms, 75 k-points, 7 steps) to 88 s (26 atoms, 196 k-points, 2 steps) on 16 vCPUs, summing to 4.6 min.", "r²SCAN+U single point with band energies, 4 runs (26 atoms, spin-polarised): from 18 s (75 k-points, bands at 14 k-points) to 30 s (196 k-points, bands at 70 k-points) on 16 vCPUs (AMD EPYC), summing to 1.7 min.", "r²SCAN+U+SOC single point with band energies (26 atoms, 75 k-points, bands at 14 k-points): 5.3 min on 16 vCPUs (AMD EPYC).", "Together these used 4.8 vCPU-hours."]}}